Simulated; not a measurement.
{"formula": "TlFe(PO4)2", "space_group": "C2/m", "property": "altermagnetism and spin splitting", "method": {"name": "r²SCAN+U (U = 2.5 eV on Fe)", "program": "dft", "known_error": "Its classing of a given order agreed with a second analysis for all 137 antiferromagnets in our tests, so it is as sure as the calculated order and structure."}, "notes": ["These values belong to the calculated collinear order, which may well not be the real one, and another order would have others.", "In the calculated order, spins are opposed in half of the Fe–Fe pairs at 4.80 Å and in all at 5.32 Å. The real crystal's pattern can be another.", "The values leave out spin–orbit coupling.", "The remaining notes are on the crystal's structure and ground state.", "In our tests on oxides, the gap in r²SCAN with a U missed measured ones by 0.5 eV on average, and was about as often too wide as too narrow.", "r²SCAN+U can choose the wrong magnetic order, or give one to a crystal that really has none."], "values": {"is_altermagnet": false, "largest_spin_moment_within_a_sphere_μB": 4.0}, "structure": {"cell": {"a": 7.991, "b": 5.318, "c": 6.783, "beta": 91.23}, "sites": [["Tl", "2a", 0, 0, 0], ["Fe", "2c", 0, 0, 0.5], ["P", "4i", 0.3496, 0, 0.2661], ["O", "4i", 0.2333, 0, 0.4384], ["O", "4i", 0.263, 0, 0.0617], ["O", "8j", 0.0373, 0.2612, 0.7234]], "relaxed_in": "r²SCAN+U (U = 2.5 eV on Fe)", "starting_structure": "a calculated one, made by putting other elements into a structure from the Materials Project or the Crystallography Open Database and relaxing it with the learned potential PET-OMat"}, "ground_state": {"method": "r²SCAN+U", "program": "dft", "energy_above_hull_meV_per_atom": 0, "magnetic_order": "antiferromagnetic"}, "notes_on_the_results": {"notes": ["It isn't an altermagnet, since a translation takes one spin's atoms to the other's, which makes the two spins' bands the same at every k-point. None of the orders that were searched is one."]}}